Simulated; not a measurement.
{"formula": "Sr4GeAs4", "space_group": "P-43n", "property": "band gap", "method": {"name": "HSE06, without phonons or spin–orbit coupling, but for the values that name the coupling", "program": "dft", "known_error": "In our tests on 150 semiconductors to which it gave 1 to 4 eV, HSE06 missed the measured gap by 0.3 eV on average, and was up to about 1 eV too narrow in ionic ones."}, "notes": ["In our tests on 16 gaps under 4 eV, HSE06 with the coupling was 0.2 eV narrower than measured on average, and it can be 1 eV narrower in an ionic crystal."], "values": {"band_gap_eV": 1.41, "gap_type": "direct", "valence_top_at": "Γ", "conduction_bottom_at": "Γ", "least_direct_gap_eV": 1.41, "band_gap_with_spin_orbit_eV": 1.32}, "structure": {"cell": {"a": 12.785}, "sites": [["Sr", "8e", 0.1436, 0.1436, 0.1436], ["Sr", "24i", 0.0977, 0.3566, 0.8686], ["Ge", "2a", 0, 0, 0], ["Ge", "6c", 0.25, 0.5, 0], ["As", "8e", 0.3896, 0.3896, 0.3896], ["As", "24i", 0.1084, 0.3541, 0.6196]], "relaxed_in": "r²SCAN+rVV10", "starting_structure": "a calculated one from the Materials Project"}, "ground_state": {"method": "r²SCAN+rVV10", "program": "dft", "energy_above_hull_meV_per_atom": 0, "band_gap_eV": 1.05, "magnetic_order": "none"}, "notes_on_the_results": {"notes": ["The gap with spin–orbit coupling is HSE06's, less the 0.09 eV that the coupling takes from the gap in r²SCAN on this structure."]}, "run_times": {"this_property": ["HSE06 single point (72 atoms, 4 k-points): 40 s on 32 vCPUs (AMD EPYC).", "r²SCAN single point (72 atoms, 4 k-points): 40 s on 4 vCPUs (AMD EPYC).", "r²SCAN single point (72 atoms, 3×3×3 k-mesh): 24 s on 16 vCPUs (AMD EPYC).", "r²SCAN single point with band energies, 2 runs (72 atoms, 4 k-points): 22 s (bands at 2 k-points) and 30 s (bands at 6 k-points) on 16 vCPUs (AMD EPYC).", "r²SCAN+SOC single point with band energies (72 atoms, 4 k-points, with a search for the band edges over many further k-points): 26 min on 16 vCPUs (AMD EPYC).", "Together these used 7.6 vCPU-hours.", "Of these, the runs added for a study of the band edges with spin–orbit coupling (methods run: r²SCAN, r²SCAN+SOC) used 7.2 vCPU-hours.", "A calculation may also rest on runs that weren't added for it."]}}